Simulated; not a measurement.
{"formula": "K5NaP2", "space_group": "P6_3/mmc", "property": "electric field gradients and quadrupole couplings", "method": {"name": "r²SCAN+rVV10", "program": "dft", "known_error": "In our tests on 74 crystals, 83 quadrupole couplings of various elements lay typically 10% from the measured ones, and within 25% four times in five, though small ones can be far off."}, "notes": ["The gradients are for atoms at rest. Vzz is the tensor's principal value of largest size. A coupling is the size of eQVzz/h, for the isotope's tabulated quadrupole moment Q (Stone, IAEA, INDC(NDS)-0833, 2021). A site's number counts its element's sites in the structure's order."], "caution": "The crystal's structure or ground state is in some doubt; see the notes after the results.", "values": {"sites": {"K1": {"Vzz_1e21_V_per_m2": -0.96, "asymmetry": 0.0, "isotope": "39K", "quadrupole_coupling_size_MHz": 1.4, "highest_NQR_line_MHz": 0.702}, "K2": {"Vzz_1e21_V_per_m2": 4.51, "asymmetry": 0.0, "isotope": "39K", "quadrupole_coupling_size_MHz": 6.57, "highest_NQR_line_MHz": 3.28}, "K3": {"Vzz_1e21_V_per_m2": -1.17, "asymmetry": 0.0, "isotope": "39K", "quadrupole_coupling_size_MHz": 1.71, "highest_NQR_line_MHz": 0.856}, "Na": {"Vzz_1e21_V_per_m2": -4.39, "asymmetry": 0.0, "Vzz_axis": "along c (towards a neighbouring P)", "isotope": "23Na", "quadrupole_coupling_size_MHz": 11.0, "highest_NQR_line_MHz": 5.52}, "P": {"Vzz_1e21_V_per_m2": 0.94, "asymmetry": 0.0}}}, "structure": {"cell": {"a": 5.702, "c": 19.714}, "sites": [["K", "2c", "1/3", "2/3", 0.25], ["K", "4e", 0, 0, 0.1209], ["K", "4f", "1/3", "2/3", 0.0514], ["Na", "2d", "1/3", "2/3", 0.75], ["P", "4f", "1/3", "2/3", 0.6154]], "relaxed_in": "r²SCAN+rVV10", "starting_structure": "a calculated one from the Alexandria database"}, "ground_state": {"method": "r²SCAN+rVV10", "program": "dft", "energy_above_hull_meV_per_atom": 57, "magnetic_order": "none"}, "notes_on_the_results": {"notes": ["The remaining notes are on the crystal's structure and ground state.", "In r²SCAN+rVV10, a gap as narrow as this crystal's is often half the real one, or less."]}, "run_times": {"this_property": ["r²SCAN+rVV10 single point with electric field gradients (16 atoms, 98 k-points): 31 s on 4 vCPUs (Intel Xeon)."]}}